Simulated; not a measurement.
{"formula": "YCoNiGa2", "space_group": "I-4m2", "property": "electric field gradients and quadrupole couplings", "method": {"name": "r²SCAN", "program": "our DFT code", "known_error": "In our tests on 74 crystals, none a known magnet or with a U, 83 quadrupole couplings lay typically 10% from the measured ones, but small ones can be far off, and in four salts with nearly degenerate d orbitals Fe's Mössbauer splittings were mostly 1.6 to 3 times too large."}, "notes": ["The gradients are for atoms at rest. Vzz is the tensor's principal value of largest size. A coupling is the size of eQVzz/h, for the isotope's tabulated quadrupole moment Q (Stone, IAEA, INDC(NDS)-0833, 2021).", "The gradient at Ni is less sure than the known error says. In our repeats of gradients over 0.3 × 10²¹ V/m² that passed our other checks, our DFT code's and VASP's sizes differed by over a quarter at 17 of 48 sites of Ni and 12 of 44 of Ir, against 4% of all others.", "The gradients are those of the magnetic state, whose order, uneven filling of the orbitals or slight distortion can give a site a gradient or an asymmetry that the structure's symmetry forbids. Where it makes a site's atoms differ, the largest is given. An NQR line leaves out the hyperfine field of that order, which would split it.", "The remaining notes are on the crystal's structure and ground state.", "r²SCAN puts the magnetic metals Cr, Fe and Co too low in energy beside many of their compounds, so one that has been made can seem unstable, most of all where that element is among its competing phases.", "r²SCAN can give a metal moments that are too large, or that the real one lacks, and can choose the wrong order."], "caution": "Some of these results are doubtful; see the notes after them.", "values": {"sites": {"Y": {"Vzz_1e21_V_per_m2": -3.81, "asymmetry": 0.04}, "Co": {"Vzz_1e21_V_per_m2": -0.39, "asymmetry": 0.07, "isotope": "59Co", "quadrupole_coupling_size_MHz": 3.92, "highest_NQR_line_MHz": 0.839}, "Ni": {"Vzz_1e21_V_per_m2": 0.29, "asymmetry": 0.85, "isotope": "61Ni", "quadrupole_coupling_size_MHz": 1.13, "highest_NQR_line_MHz": 0.631}, "Ga": {"Vzz_1e21_V_per_m2": 4.26, "asymmetry": 0.2, "Vzz_axis": "along c (towards a neighbouring Ga)", "isotope": "69Ga", "quadrupole_coupling_size_MHz": 17.6, "highest_NQR_line_MHz": 8.86}}}, "structure": {"cell": {"a": 4.081, "c": 9.736}, "sites": [["Y", "2a", 0, 0, 0], ["Co", "2c", 0, 0.5, 0.25], ["Ni", "2d", 0, 0.5, 0.75], ["Ga", "4e", 0, 0, 0.3689]], "relaxed_in": "r²SCAN", "starting_structure": "a calculated one from the Alexandria database"}, "ground_state": {"method": "r²SCAN", "program": "our DFT code", "energy_above_hull_meV_per_atom": 80, "magnetic_order": "antiferromagnetic"}, "notes_on_the_results": {"notes": ["By Löwdin's projections, Ga's p orbital along the axis of Vzz holds 0.83 electrons, and the two across it 0.91 each on average. These counts move charge from anions to cations, so they compare only between sites with like neighbours, and to about 0.03 electron. In our tests an imbalance of under 0.2 electron followed the gradient poorly.", "At Y, Co and Ni, a coarser mesh of k-points may change the gradient by up to a quarter, or by 0.04 × 10²¹ V/m² where it is small.", "Where the asymmetry is near 1, Vzz's sign and axis say little."]}, "run_times": {"this_property": ["Our DFT code, r²SCAN single point with electric field gradients, 2 runs (10 atoms, spin-polarised): 1.9 min (11×11×11 k-mesh) and 3.3 min (2,400 k-points) on 16 vCPUs (AMD EPYC).", "Our DFT code, r²SCAN single point (10 atoms, 576 k-points, spin-polarised): 97 s on 16 vCPUs (AMD EPYC).", "Together these used 1.8 vCPU-hours."]}}